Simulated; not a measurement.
{"formula": "Hf2GaN", "space_group": "R3m", "property": "orbital make-up of the electronic states", "method": {"name": "r²SCAN, with Löwdin's projections of the states", "program": "our DFT code", "known_error": "In our tests on 61 crystals, our DFT code and VASP agreed within 0.05 eV on a centre and 1 point on a share nine times in ten, but another choice of orbitals often changes a share by 10 to 60% of itself, and typically moves a centre by 0.1 eV, or by 0.3 for an early metal's d and 0.7 for a metal's p."}, "notes": ["Our DFT code projects the states on free atoms' orbitals, made orthogonal by Löwdin's method, and our own script averages over energy, so counts and shares are approximate.", "A shell's centre is the mean energy of the middle 80% of its filled states, over all its element's atoms, and its marks are the means around their 10% and 90% points. Its count includes its share of the bonds, so a formally empty shell has one too.", "What a shell has below the lowest energy that is counted, as in the 2s bands of N, O and F, is left out, so its count can be short.", "Energies are from the Fermi level, and states are counted down to −12 eV, or −17 for Ga 4s. A shell may have gaps between its marks, so its centre is a mean and needn't be a level. Weight in a distant band can pull a mark far out, and the centre too.", "Densities of states are of both spins, and are converged to about 5%, except beside narrow peaks and in dips. Those at the Fermi level are averaged over about 0.1 eV, so beside a steep edge they take in its tail.", "The rest of the states lies in shells that aren't named, such as most elements' outer s, or in no orbital, as between the atoms. Most metals' empty p shells aren't projected on, so their neighbours' counts and shares take in part of that weight.", "These states are calculated without spin–orbit coupling, which would split Hf 5d."], "caution": "The crystal's structure or ground state is in some doubt; see the notes after the results.", "structure": {"cell": {"a": 3.192, "c": 20.988}, "sites": [["Hf", "3a", 0, 0, 0], ["Hf", "3a", 0, 0, 0.212], ["Ga", "3a", 0, 0, 0.4387], ["N", "3a", 0, 0, 0.6076]], "relaxed_in": "r²SCAN", "starting_structure": "a calculated one from the Alexandria database"}, "values": {"filled_shells": {"Hf 5d": {"electrons_per_atom": 2.7, "centre_eV": -3.04, "lower_mark_eV": -6.7, "upper_mark_eV": -0.5}, "Ga 4s": {"electrons_per_atom": 1.1, "centre_eV": -6.31, "lower_mark_eV": -8.9, "upper_mark_eV": -3.2}, "Ga 4p": {"electrons_per_atom": 2.2, "centre_eV": -2.71, "lower_mark_eV": -7.0, "upper_mark_eV": -1.0}, "N 2p": {"electrons_per_atom": 4.0, "centre_eV": -5.76, "lower_mark_eV": -7.1, "upper_mark_eV": -4.4}}, "states_at_the_fermi_level_per_eV_per_atom": 0.31, "mean_states_per_eV_per_atom_in_ranges_from_the_fermi_level": {"−1.5 to 0 eV": 0.45, "−0.3 to 0 eV": 0.38, "0 to 0.3 eV": 0.29, "0 to 1.5 eV": 0.37}, "shares_at_the_fermi_level_percent": {"Hf 5d": 76, "Ga 4p": 14, "N 2p": 4, "Ga 4s": 1, "the rest": 6}, "states_at_the_fermi_level_per_eV_per_atom_of_its_element": {"Hf 5d": 0.47, "Ga 4s": 0.014, "Ga 4p": 0.17, "N 2p": 0.047}}, "ground_state": {"method": "r²SCAN", "program": "our DFT code", "energy_above_hull_meV_per_atom": 67, "magnetic_order": "none"}, "notes_on_the_results": {"notes": ["Within 1.5 eV of the Fermi level the density of states, per eV and atom and averaged over about 0.1 eV, is highest (0.86) at −1.35 eV. It stays above half of that from −1.53 to −1.02 eV, which reaches beyond those 1.5 eV. Within 1.5 eV of the Fermi level it is lowest (0.23) at −0.60 eV.", "The remaining notes are on the crystal's structure and ground state.", "Another structure of this formula, one built by analogy with a form of Ti₂GaN, in space group P6_3/mmc, lies 22 meV per atom below the crystal."]}, "run_times": {"this_property": ["Our DFT code, r²SCAN single point with density of states (4 atoms, 13×13×13 k-mesh, 24×24×24 k-mesh for the density of states): 39 s on 16 vCPUs (AMD EPYC)."]}}